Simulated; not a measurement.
{"formula": "P3N5", "space_group": "C2/c", "property": "Seebeck coefficient against doping and temperature", "of": {"carriers": "electrons"}, "method": {"name": "Boltzmann equation at a constant relaxation time, on r²SCAN's bands with spin–orbit coupling", "program": "The DFT code and BoltzTraP2 26.3.1", "known_error": "In our only tests with gaps over 1 eV in r²SCAN, on three oxides and TiCoSb, whose gaps reach 2.2 eV, it fell short of all 14 measured coefficients, typically by a third. Our checks add no k-points between the lines that a note describes, so a value can occasionally be off by several times what they show, above all where many bands cross near an edge, as in a supercell."}, "notes": ["Each mass is that of one parabolic band with as many electrons and the same conductivity or Seebeck coefficient.", "While one sign of carrier conducts, the coefficient depends on how the relaxation time changes with energy, and not on its length. The second set of values has scattering in proportion to the density of states, which in doped crystals missed measurements by more, nearly always falling short, and sometimes had the wrong sign.", "The highest power factor is sought among the dopings of 10¹⁷ to 10²¹ per cm³ that give the coefficient the carriers' own sign, and leave the Fermi level within 0.5 eV of the gap.", "Doping only moves the Fermi level in the static crystal's bands, which is crude at 10²¹ per cm³. Phonon drag and polarons are left out, and whether the crystal can be so doped or so heated isn't calculated.", "The remaining notes are on the crystal's structure and ground state.", "A measured crystal that otherwise matches it is reported with a distortion to a lower symmetry, which the calculated one lacks.", "The gap in r²SCAN is typically 20 to 30% too narrow, by our tests."], "caution": "Some of these results are doubtful; see the notes after them.", "structure": {"cell": {"a": 8.132, "b": 5.862, "c": 9.183, "beta": 115.73}, "sites": [["P", "4e", 0, 0.4825, 0.25], ["P", "8f", 0.134, 0.2041, 0.0551], ["N", "4a", 0, 0, 0], ["N", "8f", 0.1315, 0.3612, 0.1914], ["N", "8f", 0.1448, 0.3554, 0.9001]], "relaxed_in": "r²SCAN", "starting_structure": "a measured one from the Crystallography Open Database"}, "values": {"net_doping_per_cm3": [1e+18, 1e+19, 1e+20, 1e+21], "seebeck_coefficient_microvolt_per_K": {"300 K": [-612, -415, -224, null], "600 K": [-688, -490, -292, null], "900 K": [-725, -526, -328, -133]}, "seebeck_coefficient_with_scattering_by_density_of_states_microvolt_per_K": {"300 K": [-565, -368, -186, null], "600 K": [-664, -466, -273, null], "900 K": [-708, -510, -312, null]}, "seebeck_coefficient_by_axis_microvolt_per_K": {"best conducting": {"300 K": [-616, -418, -226, -60], "600 K": [-690, -492, -294, -105], "900 K": [-726, -528, -329, -134]}, "second": {"300 K": [-614, -416, -225, null], "600 K": [-689, -491, -294, null], "900 K": [null, null, null, null]}, "third": {"300 K": [-550, -352, null, null], "600 K": [null, null, null, null], "900 K": [null, null, null, null]}}, "conductivity_over_relaxation_time_1e18_per_ohm_m_s": {"300 K": [0.029, 0.29, 2.9, 27], "600 K": [0.028, 0.28, 2.8, null], "900 K": [null, null, null, null]}, "conductivity_over_relaxation_time_by_axis_1e18_per_ohm_m_s": {"best conducting": {"300 K": [0.055, 0.55, 5.5, 53], "600 K": [0.054, 0.54, 5.4, 52], "900 K": [0.052, 0.52, 5.2, 50]}, "second": {"300 K": [0.029, 0.29, 2.9, 28], "600 K": [0.028, 0.28, 2.8, null], "900 K": [null, null, null, null]}, "third": {"300 K": [0.0036, 0.036, 0.3, null], "600 K": [null, null, null, null], "900 K": [null, null, null, null]}}, "fermi_level_above_the_conduction_band_bottom_eV": {"300 K": [-0.12, -0.06, 0.01, 0.14], "600 K": [-0.29, -0.17, -0.05, 0.14], "900 K": [-0.48, -0.3, -0.12, 0.12]}, "conductivity_mass_in_electron_masses": {"300 K": [0.96, 0.96, 0.97, 1.0], "600 K": [1.0, 1.0, 1.0, null], "900 K": [null, null, null, null]}, "seebeck_mass_in_electron_masses": {"300 K": [2.5, 2.5, 2.5, null], "600 K": [2.3, 2.3, 2.2, null], "900 K": [2.0, 2.0, 2.0, 1.7]}, "highest_power_factor_over_relaxation_time_1e10_W_per_m_K2_s": {"300 K": null, "600 K": null, "900 K": null}, "doping_at_that_power_factor_per_cm3": {"300 K": null, "600 K": null, "900 K": null}, "seebeck_coefficient_at_that_power_factor_microvolt_per_K": {"300 K": null, "600 K": null, "900 K": null}, "gap_of_these_bands_eV": 4.15}, "ground_state": {"method": "r²SCAN", "program": "dft", "energy_above_hull_meV_per_atom": 0, "magnetic_order": "none"}, "notes_on_the_results": {"notes": ["The bands have a gap of 4.15 eV, against a gap of 4.15 eV without spin–orbit coupling.", "Within 0.3 eV of their bottom, the conduction bands have minima at the zone-boundary point k = (0.5, 0.5, 0) (2 valleys). Here k is in the reciprocal axes of the conventional cell. Valleys with a barrier of under 15 meV between them count as one. Where two bands cross, the interpolation can make the crossing look like a valley.", "The sums count the calculated bands' states within 1.2 eV of the band edges, with BoltzTraP2's limit on the Fermi function's argument (fd._FD_XMAX) set to 60. For the second set, our script finds the mean squared velocity at each energy in bins of 0.005 meV, on up to eight randomly shifted k-meshes.", "BoltzTraP2 interpolated the bands from 3,720 k-points that symmetry leaves distinct, and misses further points near the edges by about 1 meV. The crystal's lattice planes lie up to 8.3 Å apart, so each k-point near a band edge was put on a line of 16 across the zone, at right angles to those planes. As a check, the sums were repeated with lines of half as many, and with a Fourier series that is smoother from one line to the next, each time with other random shifts. That changes the given tables of Seebeck coefficients and conductivities by 5% or less, with a coefficient's size taken as at least 86 μV/K and at most 500. Any that it changes by over 5%, or doesn't give, is null, as is an axis's coefficient wherever its conductivity is. So is any mass or power factor that rests on one, or itself changes by over 10%, or whose best doping isn't settled.", "The values without an axis are for grains of all orientations side by side. In so low a symmetry the axes are the conductivity's principal ones, which are found anew at each doping and temperature. It can conduct under 5% as well along the third as it does at best, so the coefficient there is of little use.", "The remaining notes are on the crystal's structure and ground state.", "The crystal's relaxation began in space group Cc with 16 atoms in the primitive cell, and ended within 0.03 Å of the higher symmetry of space group C2/c."]}, "run_times": {"this_property": ["r²SCAN+SOC single point with band energies, 16 runs (16 atoms, 50 k-points): from 27 s (bands at 57 k-points) to 6.5 min (bands at 247 k-points) on 16 vCPUs, summing to 42 min.", "BoltzTraP2, band interpolation and Boltzmann transport, 3 runs (16 atoms, 7 bands): from 30 s (1,864 irreducible k-points) to 2.1 min (3,720 irreducible k-points) on 4 vCPUs (AMD EPYC), summing to 4.2 min.", "BoltzTraP2, band interpolation and search for valleys (16 atoms, 7 bands, 506 irreducible k-points): 5 s on 4 vCPUs (AMD EPYC).", "Together these used 11 vCPU-hours."]}}